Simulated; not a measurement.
{"formula": "YWN3", "space_group": "C2/c", "property": "point defect", "of": {"defect": "interstitial H"}, "method": {"name": "HSE06 supercell at one k-point, with the atoms held where r²SCAN left them after a search in PBEsol, and corrected for its size", "program": "VASP 6.6.1, with our DFT code for the band gap and the permittivities, and pydefect 0.10.1 for the correction", "known_error": "This sort of defect wasn't checked systematically, but donors' levels deeper than 0.1 eV were 0.3 eV from measured ones on average, and anion vacancies' 0.5 eV."}, "notes": ["Charges from +1 to −1 were calculated, in a supercell of 60 atoms whose images lie 9.5 Å apart. There, at one mean-value k-point, away from Γ, VASP relaxed eleven defect structures with PBEsol, and then, with r²SCAN, the best at each charge that the defect held. A relaxation stops, often at its first step in the second functional, once it is predicted to gain under 4 meV more in the first or 8 meV in the second, and that gain is counted. One that runs out of steps may have up to 50 meV left. The size correction (after Kumagai and Oba) uses a static permittivity of 13.3 to 17.0 by axis.", "Only its likeliest places were calculated, so a lower one may have been missed. Only the nearest neighbours are listed, so longer bonds may be left out.", "The remaining notes are on the crystal's structure and ground state.", "The gap in r²SCAN is typically 20 to 30% too narrow, by our tests."], "caution": "Some of these results are doubtful; see the notes after them.", "values": {"host_band_gap_eV": 3.38, "stable_charges": [1, 0, -1], "transition_levels": [{"charges": "+1/0", "above_valence_band_eV": 2.74, "below_conduction_band_eV": 0.63}, {"charges": "0/-1", "above_valence_band_eV": 3.07, "below_conduction_band_eV": 0.31}]}, "structure": {"cell": {"a": 10.997, "b": 9.484, "c": 6.237, "beta": 111.24}, "sites": [["Y", "4e", 0, 0.0893, 0.25], ["Y", "4e", 0, 0.7059, 0.25], ["W", "8f", 0.2091, 0.4093, 0.2321], ["N", "8f", 0.1112, 0.1097, 0.6535], ["N", "8f", 0.133, 0.2417, 0.154], ["N", "8f", 0.143, 0.5011, 0.4436]], "relaxed_in": "r²SCAN", "starting_structure": "a calculated one from the Materials Project"}, "ground_state": {"method": "r²SCAN", "program": "our DFT code", "energy_above_hull_meV_per_atom": 14, "magnetic_order": "none"}, "notes_on_the_results": {"notes": ["VASP then ran HSE06 on three of the defect's structures and on the perfect cell, with the atoms held. Those are the states that were stable in r²SCAN or might become so, and the hybrid hasn't tested any other charge. The valence-band top is the perfect cell's highest level, moved by r²SCAN's step from its k-point to the true top, and the gap of 3.4 eV is HSE06's by our DFT code. These values leave out spin–orbit coupling, which narrows the ground state's gap by 0.02 eV.", "As the Fermi level rises through the gap, the defect's charge goes from +1 to 0, then −1. (+1/0) lies 2.74 eV above the valence-band top and 0.63 eV below the conduction-band bottom. (0/−1) lies 3.07 eV above the valence-band top and 0.31 eV below the conduction-band bottom.", "Counting from the valence-band top, the study from r²SCAN's energies, in the same gap, has (+1/0) at 2.67 eV; (0/−1) unsettled at 3.01 eV. That study's energy at a charge of 0 isn't plain r²SCAN's, whose self-interaction tends to spread a carrier. The trapped electron's energy is taken from its orbital, as calculated in the same structure without that carrier.", "At a charge of +1, it has 1 N at 1.04 Å. At a charge of 0, with one unpaired electron and 72% of the atoms' spin on two W, it has 1 N at 1.03 Å. At a charge of −1, it has 2 W at 1.89 to 2.26 Å, 1 Y at 2.12 Å and 2 N at 2.15 to 2.24 Å.", "With self-interaction taken out, the study in r²SCAN traps an electron 0.71 eV from the conduction-band bottom, at a charge of 0. Methods can differ by half an eV or more on such a carrier, even on one structure.", "HSE06 often makes so wide a gap too narrow, by a few tenths of an eV or, in the widest, by over 2 eV, so levels may lie further from one edge or both than is given, and one just inside the true gap may be missed.", "The remaining notes are on the crystal's structure and ground state.", "The crystal lies 14 meV per atom above another structure of this formula, one from our own calculations in space group Pnma."]}, "run_times": {"this_property": ["Our DFT code, r²SCAN single point (20 atoms, 36 k-points): 11 s on 4 vCPUs (Intel Xeon 6975P-C).", "Our DFT code, HSE06 single point with band energies (20 atoms, 36 k-points, bands at 7 k-points): 3.3 min on 16 vCPUs (AMD EPYC).", "Our DFT code, r²SCAN single point with band energies (20 atoms, 75 k-points, bands at 4 k-points): 19 s on 4 vCPUs (Intel Xeon Platinum 8488C).", "Our DFT code, r²SCAN DFPT Γ-point phonons, permittivity and Born charges with their ground state (20 atoms, 48 k-points, further k-points of its own for the field's response): 5 s on one H100 GPU.", "pydefect, finite-size charge corrections, 19 runs: 2 to 4 s each on 4 vCPUs (AMD EPYC), summing to 54 s.", "Its runs, timed or not, include those on the perfect crystal, and the semilocal search for the defect's structures."]}}